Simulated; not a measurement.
{"material": "amorphous Ti₅₅La₂₁Hf₁₄Si₁₀ oxide", "family": "optical oxide films and glasses", "design": {"base": "Ti", "second": "La", "second_percent": 21, "third": "Hf", "third_percent": 14, "fourth": "Si", "fourth_percent": 10}, "nominal_atomic_percent": {"Hf": 4.84, "La": 7.25, "O": 65.46, "Si": 3.45, "Ti": 19.0}, "method": "One cell of this glass, which learned potentials quenched from the melt and DFT then relaxed. One cell's values scatter about the glass's. Springs kept the hot anions from pairing. So fast a quench leaves more disorder than a real glass has, and the composition may really crystallise or unmix. VASP then calculated the cells in r²SCAN+rVV10 at one k-point, without spin. A cell counts as relaxed if no force is over 0.15 eV/Å. A learned potential proposes how the ions follow a strain or a field, and directions in which it slides are pinned. That can leave one cell's modulus a fifth too high. The moduli are Voigt's averages, an upper bound. Neighbours are counted within 1.32 times the cation's usual distance to its three nearest anions, and their means are over the cations. The mean bond length averages each kind of bond's median. The formation energy is from the elements' crystals and molecules, whose runs had their own cutoff and k-meshes, with no correction. The electrons' responses are plain r²SCAN's. The spectrum is of independent electrons on a finer mesh, with the empty bands raised by HSE06's shift. Tauc's line is fitted where α is 30,000 to 200,000 per cm, and no gap is given where it ends well below the cells' lowest transitions. The index is at 633 nm, from ε∞ in a finite field, with that spectrum's dispersion.", "check_against_measurements": {"summary": "Against measurements on dense films and bulk glasses of oxides and oxynitrides, this method's mean error, and its root-mean-square error in a change, were: density 1% low and 5% (45 cases); Young's modulus 18% low and 21% (29 cases); index 1% high and 3% (34 cases); dielectric constant κ 3% low and 37% (76 cases); Tauc gap 13% low and 23% (31 cases, and 1 with no value). Over amorphous materials of all sorts, they were 1% high and 2% for 50 bond lengths, and 1% high and 13% for 53 coordination numbers. No formation energy or thermal conductivity was compared.", "properties": {"density": {"bar": "met", "least_change_taken_as_resolved": "12%"}, "Young's modulus": {"bar": "missed, with an error in a change of 21% (23% among films), against a bar of 11% and 64% for predicting no change", "least_change_taken_as_resolved": "26%"}, "refractive index": {"bar": "missed, with an error in a change of 4.1% among films, against a bar of 3.5% and 19% for predicting no change", "least_change_taken_as_resolved": "7%"}, "dielectric constant κ": {"bar": "missed, with an error in a change of 37% (45% among films), against a bar of 15% and 90% for predicting no change", "least_change_taken_as_resolved": "57%"}, "Tauc gap": {"bar": "missed, with an error in a change of 23%, against a bar of 9% and 39% for predicting no change", "least_change_taken_as_resolved": "26%"}, "mean bond length": {"bar": "missed, with an error in a change of 2.7% among films, against a bar of 2% and 22% for predicting no change", "least_change_taken_as_resolved": "4%"}, "mean coordination number": {"bar": "missed, with an error in a change of 13% (15% among films), against a bar of 10% and 69% for predicting no change", "least_change_taken_as_resolved": "17%"}}}, "atoms_in_the_cell": {"Hf": 5, "La": 6, "O": 65, "Si": 4, "Ti": 19}, "density_g_per_cm3": 5.101, "youngs_modulus_gpa": 123.348, "mean_coordination": 5.824, "mean_bond_length_angstrom": 2.064, "formation_energy_ev_per_atom": -3.451, "static_dielectric_constant": 23.13, "refractive_index": 2.173, "tauc_gap_ev": 4.326, "bulk_modulus_gpa": 113.79, "shear_modulus_gpa": 46.746, "electronic_dielectric_constant": 4.511, "hse06_gap_between_levels_at_gamma_ev": 4.246, "failures": [], "structure_from_the_learned_potential": {"cubic_cell_side_angstrom": 10.705, "positions_angstrom": {"Hf": [[7.693, 9.174, 9.883], [0.17, 0.306, 5.319], [9.785, 1.491, 9.954], [6.671, 1.502, 7.903], [4.318, 6.844, 3.333]], "La": [[4.068, 9.036, 10.685], [4.738, 9.471, 5.963], [8.608, 3.669, 3.596], [1.367, 4.089, 9.031], [6.543, 1.361, 1.247], [6.729, 5.982, 5.822]], "O": [[4.815, 2.21, 7.342], [1.679, 5.059, 3.055], [3.016, 0.583, 10.126], [6.581, 9.929, 3.814], [10.352, 0.809, 1.305], [2.404, 5.022, 0.457], [9.382, 1.869, 5.626], [5.115, 8.018, 1.832], [3.351, 7.788, 6.945], [4.214, 5.123, 2.323], [5.402, 3.371, 1.298], [4.329, 5.956, 5.198], [7.761, 3.07, 7.704], [2.154, 8.881, 9.186], [9.46, 9.343, 0.273], [1.426, 1.918, 5.322], [9.518, 10.586, 3.654], [8.425, 5.191, 1.643], [3.916, 10.439, 7.927], [0.113, 7.496, 9.056], [8.525, 8.265, 2.334], [8.72, 8.629, 8.2], [2.632, 7.241, 1.946], [3.26, 8.357, 4.198], [6.728, 0.558, 6.171], [6.29, 7.203, 3.792], [5.927, 8.367, 9.27], [9.067, 9.958, 5.955], [7.994, 7.151, 10.242], [6.247, 4.09, 4.077], [6.728, 4.808, 10.279], [0.338, 4.218, 5.264], [2.313, 1.828, 7.912], [9.425, 4.937, 9.936], [5.656, 1.261, 9.673], [8.088, 0.498, 9.253], [8.379, 2.812, 0.366], [7.645, 6.088, 8.017], [0.572, 2.736, 0.159], [3.756, 3.482, 9.757], [10.207, 5.187, 7.527], [0.923, 7.063, 6.08], [8.972, 7.267, 5.975], [9.691, 5.941, 3.82], [1.424, 10.459, 3.788], [3.355, 3.209, 4.35], [1.229, 10.003, 6.765], [5.213, 5.786, 7.781], [4.679, 6.326, 10.389], [10.697, 2.917, 2.859], [6.697, 9.753, 0.895], [6.8, 8.463, 6.375], [3.728, 0.735, 5.172], [10.287, 2.545, 8.352], [3.433, 10.143, 2.246], [2.14, 2.005, 2.268], [1.186, 9.335, 1.051], [2.901, 4.102, 6.79], [2.276, 6.087, 8.315], [0.269, 6.333, 1.169], [0.359, 0.027, 9.32], [4.87, 1.604, 2.92], [7.587, 1.627, 3.42], [8.566, 4.558, 5.708], [0.214, 8.262, 3.02]], "Si": [[8.386, 8.644, 6.618], [0.652, 2.064, 1.629], [1.754, 5.88, 1.657], [8.193, 4.444, 0.181]], "Ti": [[2.148, 10.631, 8.255], [3.224, 2.35, 6.238], [6.274, 6.451, 9.336], [0.434, 9.065, 10.141], [10.285, 5.942, 5.753], [3.248, 0.894, 3.357], [1.432, 3.513, 4.044], [7.813, 0.354, 4.655], [10.054, 9.649, 2.162], [9.349, 3.297, 6.859], [4.35, 4.679, 0.381], [6.685, 8.604, 2.579], [2.063, 8.934, 2.926], [9.549, 6.671, 2.264], [4.867, 3.529, 3.17], [3.952, 1.76, 9.158], [9.208, 6.44, 8.863], [3.658, 5.829, 6.917], [1.677, 7.649, 7.679]]}}, "structure_relaxed_by_dft": {"cubic_cell_side_angstrom": 10.723, "positions_angstrom": {"Hf": [[7.721, 9.186, 9.914], [0.161, 0.32, 5.316], [9.802, 1.488, 9.964], [6.677, 1.494, 7.927], [4.331, 6.867, 3.341]], "La": [[4.094, 9.057, 10.689], [4.755, 9.494, 5.97], [8.624, 3.677, 3.603], [1.38, 4.078, 9.047], [6.55, 1.357, 1.253], [6.737, 5.985, 5.833]], "O": [[4.83, 2.203, 7.344], [1.702, 5.043, 3.056], [2.992, 0.597, 10.135], [6.594, 9.946, 3.824], [10.393, 0.796, 1.308], [2.43, 5.023, 0.463], [9.402, 1.874, 5.636], [5.11, 8.06, 1.848], [3.352, 7.809, 6.972], [4.252, 5.149, 2.316], [5.386, 3.362, 1.28], [4.337, 6.013, 5.217], [7.764, 3.065, 7.724], [2.149, 8.909, 9.187], [9.486, 9.356, 0.288], [1.438, 1.922, 5.315], [9.515, 10.608, 3.654], [8.437, 5.192, 1.652], [3.912, 10.475, 7.94], [0.106, 7.512, 9.078], [8.54, 8.275, 2.336], [8.721, 8.646, 8.213], [2.629, 7.242, 1.982], [3.286, 8.397, 4.196], [6.755, 0.536, 6.208], [6.313, 7.209, 3.786], [5.951, 8.393, 9.294], [9.088, 9.957, 5.946], [8.005, 7.162, 10.256], [6.25, 4.1, 4.068], [6.735, 4.822, 10.308], [0.358, 4.233, 5.273], [2.32, 1.846, 7.921], [9.426, 4.944, 9.949], [5.648, 1.247, 9.694], [8.096, 0.499, 9.283], [8.385, 2.808, 0.375], [7.651, 6.098, 8.036], [0.562, 2.745, 0.16], [3.774, 3.499, 9.743], [10.216, 5.181, 7.547], [0.923, 7.063, 6.109], [8.993, 7.259, 6.012], [9.718, 5.957, 3.828], [1.397, 10.466, 3.777], [3.374, 3.228, 4.361], [1.209, 10.081, 6.776], [5.219, 5.805, 7.804], [4.698, 6.353, 10.41], [10.709, 2.916, 2.868], [6.71, 9.775, 0.896], [6.811, 8.461, 6.368], [3.741, 0.745, 5.164], [10.304, 2.545, 8.37], [3.418, 10.161, 2.232], [2.138, 2.018, 2.289], [1.201, 9.328, 1.049], [2.932, 4.114, 6.791], [2.283, 6.094, 8.333], [0.272, 6.321, 1.179], [0.356, 0.027, 9.348], [4.866, 1.611, 2.904], [7.582, 1.642, 3.444], [8.589, 4.563, 5.721], [0.206, 8.268, 3.013]], "Si": [[8.399, 8.65, 6.625], [0.652, 2.072, 1.632], [1.762, 5.875, 1.667], [8.204, 4.445, 0.189]], "Ti": [[2.133, 10.669, 8.275], [3.239, 2.358, 6.243], [6.292, 6.47, 9.366], [0.438, 9.074, 10.165], [10.308, 5.941, 5.754], [3.26, 0.889, 3.347], [1.438, 3.504, 4.052], [7.822, 0.358, 4.663], [10.088, 9.669, 2.174], [9.35, 3.302, 6.885], [4.368, 4.685, 0.364], [6.698, 8.618, 2.588], [2.071, 8.942, 2.924], [9.562, 6.679, 2.264], [4.862, 3.548, 3.164], [3.954, 1.76, 9.169], [9.23, 6.436, 8.86], [3.671, 5.85, 6.94], [1.683, 7.655, 7.707]]}}, "run_times": ["melt and quench on the learned potential PET-MAD-S 1.6 (with VASP's single points, to correct its pressure), 6 runs (99 to 101 atoms): 4,674 to 10,181 s each on 4 vCPUs (AMD EPYC, Intel Xeon).", "r²SCAN+rVV10 relaxation in VASP, 6 runs (99 to 101 atoms): 490 to 1,591 s each on 16 vCPUs (AMD EPYC, Intel Xeon).", "r²SCAN response to a field in VASP, 4 runs (99 to 101 atoms): 1,592 to 3,522 s each on 16 vCPUs (AMD EPYC, Intel Xeon).", "r²SCAN+rVV10 force constants in VASP, 4 runs (99 to 101 atoms): 937 to 5,832 s each on 16 vCPUs (AMD EPYC, Intel Xeon).", "r²SCAN+rVV10 elastic constants in VASP, 6 runs (99 to 101 atoms): 1,558 to 4,914 s each on 16 vCPUs (AMD EPYC).", "HSE06 levels in VASP, 4 runs (99 to 101 atoms): 293 to 477 s each on 16 vCPUs (AMD EPYC, Intel Xeon).", "r²SCAN optical spectrum in VASP, 4 runs (99 to 101 atoms): 846 to 1,413 s each on 16 vCPUs (AMD EPYC, Intel Xeon)."]}